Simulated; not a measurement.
{"formula": "Sr2LaCu4O8", "space_group": "Cmmm", "property": "altermagnetism and spin splitting", "method": {"name": "r²SCAN", "program": "dft", "known_error": "Its classing of a given order agreed with a second analysis for all 137 antiferromagnets in our tests, so it is as sure as the calculated order and structure."}, "notes": ["These values belong to the calculated collinear order, which may well not be the real one, and another order would have others.", "In the calculated order, spins are parallel out to 3.63 Å, and opposed in all of the Cu2–Cu2 pairs at 3.81 Å and in all at 3.87 Å. An element's sites are numbered as they come in the structure. The real crystal's pattern can be another.", "The remaining notes are on the crystal's structure and ground state.", "Without a U, r²SCAN can turn an insulating oxide or halide with moments into a metal.", "r²SCAN can give a metal moments that are too large, or that the real one lacks, and can choose the wrong order."], "structure": {"cell": {"a": 3.866, "b": 26.844, "c": 3.809}, "sites": [["Sr", "4i", 0, 0.1363, 0], ["La", "2a", 0, 0, 0], ["Cu", "4j", 0, 0.2866, 0.5], ["Cu", "4j", 0, 0.4324, 0.5], ["O", "4i", 0, 0.4403, 0], ["O", "4j", 0, 0.0605, 0.5], ["O", "4j", 0, 0.2167, 0.5], ["O", "4j", 0, 0.3538, 0.5]], "relaxed_in": "r²SCAN", "starting_structure": "a calculated one, made by putting other elements into a structure from the Materials Project or the Crystallography Open Database and relaxing it with the learned potential PET-OMat"}, "values": {"is_altermagnet": false, "largest_spin_moment_within_a_sphere_μB": 0.48}, "ground_state": {"method": "r²SCAN", "program": "dft", "energy_above_hull_meV_per_atom": 23, "magnetic_order": "antiferromagnetic"}, "notes_on_the_results": {"notes": ["It isn't an altermagnet, since a translation takes one spin's atoms to the other's, which makes the two spins' bands the same at every k-point. None of the orders that were searched is one."]}}